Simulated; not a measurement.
{"formula": "Cs2ReCl5F", "space_group": "I4mm", "property": "magnetic ground state among collinear orders", "method": {"name": "r²SCAN+rVV10", "program": "dft", "known_error": "On insulators without a U in our tests, it told rightly whether a magnet has a net moment or is an antiferromagnet in 124 of 135, missed measured ordered moments by 0.4 μB on average, and gave an order to 9 of 22 that really have none. Its competing phases and elements may have used any of our builds. Put on one zero, their energies agreed within 0.13 meV per atom in nine of ten, but about one magnetic run in fifty ended in another state."}, "notes": ["The moments are spins alone, and a site's is that within a sphere whose radius is about 0.4 of its atom's shortest bond. That holds only a third to three quarters of a 4d or 5d ion's spin.", "A label such as Cl1 counts that element's sites, in the structure's order.", "The values with spin–orbit coupling rest on a further run, with no atom moved and the spins started along c. All the others leave it out.", "Without a U, the gap in r²SCAN+rVV10 of a compound with moments on an open d shell can be several times too narrow.", "With spin–orbit coupling a gap in r²SCAN+rVV10 is usually too narrow, so it needn't be nearer the real one than the gap without.", "The magnetic orders were compared without spin–orbit coupling, which is strong on Re, and can change which is lowest."], "caution": "Some of these results are doubtful; see the notes after them.", "values": {"magnetic_order": "antiferromagnetic", "kind_of_order_is_decided_in_this_method": true, "net_moment_μB_per_formula_unit": 0.0, "site_moments_μB": {"Re": [1.34, -1.34], "Cl1": [0.05, -0.05], "Cl2": [0.05, -0.05], "F": [0.1, -0.1]}, "with_spin_orbit": {"sizes_of_spin_moments_μB": {"Re": 1.31}}, "without_it_on_the_same_k_points": {"sizes_of_spin_moments_μB": {"Re": 1.34}}, "list_of_orders": [{"order": "the ground state's order (spins opposed in all of the Re–Re pairs at 7.07 Å and half at 7.15 Å)", "energy_meV_per_magnetic_atom": -6.7}, {"order": "spins opposed in half of the Re–Re pairs at 7.07 Å and half at 7.15 Å", "energy_meV_per_magnetic_atom": -4.2}, {"order": "spins opposed in none of the Re–Re pairs at 7.07 Å and all at 7.15 Å", "energy_meV_per_magnetic_atom": -3.6}, {"order": "parallel spins", "energy_meV_per_magnetic_atom": 0}]}, "structure": {"cell": {"a": 7.069, "c": 10.222}, "sites": [["Cs", "4b", 0, 0.5, 0], ["Re", "2a", 0, 0, 0.2479], ["Cl", "2a", 0, 0, 0.0164], ["Cl", "8c", 0.2367, 0.2367, 0.2514], ["F", "2a", 0, 0, 0.4389]], "relaxed_in": "r²SCAN+rVV10", "starting_structure": "a calculated one from the Alexandria database"}, "ground_state": {"method": "r²SCAN+rVV10", "program": "dft", "energy_above_hull_meV_per_atom": 19}, "notes_on_the_results": {"notes": ["By their coarse meshes of k-points, the list's energies can be several meV off.", "Spins are opposed in all of the Re–Re pairs at 7.07 Å and in half at 7.15 Å. The spins form alternating (110) layers, 5.0 Å apart. With its spins parallel, the net moment is 3.00 μB per formula unit, which counts the spin outside the spheres too.", "This is the lowest state found from five collinear starts. The list's distances and energies, per Re, are from rougher runs with fewer k-points, on the structure relaxed from parallel spins. With the full k-points, and relaxed only where that promised a gain, this state lies 6.7 meV per Re below parallel spins. Relaxing this order promised next to no gain, so its structure is the one to which the parallel start relaxed. The list leaves out the state without moments, which lies at +1503."]}}